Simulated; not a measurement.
{"formula": "NaPbO(AsO4)", "space_group": "C2/c", "property": "band gap", "method": {"name": "HSE06, without phonons or spin–orbit coupling, but for the values that name the coupling", "program": "dft", "known_error": "In our tests on 150 semiconductors to which it gave 1 to 4 eV, HSE06 missed the measured gap by 0.3 eV on average, and was up to about 1 eV too narrow in ionic ones."}, "notes": ["The change that spin–orbit coupling makes to the gap is from HSE06 made self-consistent with it.", "Coordinates of k are in the reciprocal axes of the conventional cell."], "values": {"band_gap_eV": 2.81, "gap_type": "indirect", "valence_top_at": "zone-boundary point k = (0.5, 0.5, 0)", "conduction_bottom_at": "Γ", "least_direct_gap_eV": 2.9, "least_direct_gap_at": "Γ", "band_gap_with_spin_orbit_eV": 2.82, "least_direct_gap_with_spin_orbit_eV": 2.92}, "structure": {"cell": {"a": 7.024, "b": 9.234, "c": 7.379, "beta": 113.8}, "sites": [["Na", "4e", 0, 0.338, 0.25], ["Pb", "4a", 0, 0, 0], ["As", "4e", 0, 0.6793, 0.25], ["O", "4e", 0, 0.0942, 0.25], ["O", "8f", 0.1184, 0.2162, 0.6368], ["O", "8f", 0.1698, 0.4326, 0.9214]], "relaxed_in": "r²SCAN", "starting_structure": "a calculated one from the Alexandria database"}, "ground_state": {"method": "r²SCAN", "program": "dft", "energy_above_hull_meV_per_atom": 10, "band_gap_eV": 1.85, "band_gap_with_spin_orbit_eV": 1.87, "magnetic_order": "none"}, "run_times": {"this_property": ["HSE06 single point with band energies, 2 runs (16 atoms): 12 s (3×3×3 k-mesh, bands at 1 k-point) and 13 s (45 k-points, bands at 5 k-points) on 16 vCPUs.", "HSE06+SOC single point with band energies (16 atoms, 3×3×3 k-mesh, bands at 1 k-point): 2.7 min on 16 vCPUs (Intel Xeon).", "Together these used 50 vCPU-minutes."]}}